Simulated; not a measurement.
{"material": "amorphous SiO₂/largely crystalline HfO₂ with an oxide layer of 50% In and 50% Mo", "family": "dipole layers between amorphous silica and largely crystalline hafnia", "design": {"dopant": "Mo", "codopant": "In", "share": 50}, "added_cations_1e14_per_cm2": {"In": 3.63, "Mo": 3.63}, "method": "Learned potentials made this structure. NEP89 quenched the two films, and PET-MAD relaxed them, and then, with every mass set to 25 u, melted the middle of the stack at 5000 K, held it at 3200 K for 4.5 ps, cooled it to 1400 K in 9 ps and then to 100 K, and relaxed it. r²SCAN at 500 eV (PAW, Γ point, dipole correction) then relaxed it for up to 12 steps, towards 0.12 eV/Å. Atoms tagged 0 stayed where the potentials put them, and those tagged 2 moved as one body. The undoped stacks' and crystalline oxides' values were calculated beforehand in the DFT code, with the same PAW files. A threshold shift is the vacuum step of a blank, which is the same stack with a layer of HfO₂, less this stack's.", "check_against_measurements": "This method missed its check: for six elements, differences between mean shifts were 0.32 V off, where 0.25 was allowed and predicting no change gives 0.44. That supports a large change's direction, and not its size. The other quantities are unchecked. No measured shift was compared for In. No measured shift was compared for Mo.", "limits": "There is no silicon channel, gate metal or fixed charge, and the layer was put at the interface by hand. The potentials have no explicit long-range electrostatics. PET-MAD's energies favour large dipoles more than r²SCAN's do, so it probably exaggerates differences between layers. The slab's free faces can set its gap. The melt's height is fixed by an assumed volume for each oxide, which the added thickness mostly repeats.", "note": "This is one small glass. Its step scatters from glass to glass by 0.6 to 1.2 V, depending on the layer, so only the mean of many is a prediction. A state's shares are as the DFT code divides it among the atoms, and another division would give other shares.", "zero_of_the_shifts": "The blank only adds HfO₂ to HfO₂, which should shift nothing, yet its vacuum step lies 0.26 ± 0.05 V from that of the stack with no layer, for an unknown cause. So the zero of these shifts is unsure by about that much, and those from the blank were mostly more negative than the measured ones. This layer's mean shift is negative from the blank and positive from the stack with no layer, so the calculation doesn't show which way it moves a threshold.", "threshold_shift_of_all_cells_V": {"mean": -0.236, "standard_error": 0.079, "cells": 126, "mean_from_the_stack_with_no_layer": 0.022}, "r2SCAN": {"vacuum_step_hafnia_less_silica_eV": -1.833, "slab_gap_eV": 2.229, "highest_filled_state_shares": {"O": 0.95, "Si": 0.03, "Hf": 0.0, "In": 0.02, "Mo": 0.0}, "lowest_empty_state_shares": {"O": 0.38, "Si": 0.0, "Hf": 0.02, "In": 0.01, "Mo": 0.6}, "threshold_shift_V": 0.543, "largest_force_left_eV_per_angstrom": 0.112, "dopants": {"In": {"effective_coordination_number": 4.94, "oxygen_bond_angstrom": 2.134, "share_of_its_oxygens_on_Si": 0.24, "share_of_its_oxygens_on_Hf": 0.53}, "Mo": {"effective_coordination_number": 4.11, "oxygen_bond_angstrom": 1.797, "share_of_its_oxygens_on_Si": 0.0, "share_of_its_oxygens_on_Hf": 0.44}}, "Si_O_Si_bridges": 46, "oxygens_on_one_Si": 4, "O_O_bonds": 0}, "structure_from_the_learned_potentials": {"cell_angstrom": [10.5, 10.5, 30.0], "elements": "O Si O Si O O O Si Si Si Si O O O O O O O Si O O O O O O O O Si Si O O O Si Si Si Si O O O O O Si O Si Si O O Si O O O Si Si Si O O Si O O O O O O O O O O Si Si O O Si O O O Hf Hf O O O O Hf Hf O O Hf O O O Hf Hf O Hf O O O O O O Hf Hf Hf O Hf Hf O O O O O O O O O Hf Hf Hf O O O O Hf Hf O O O Hf O O Hf O Hf Hf O Hf O O O O Hf O O O O O O In O O Mo O In O O In O O Mo O O Mo In O O O O O O Mo O", "tags": "00011100100010000111001100100010110000110000111000011111110011111011111012211122112222122111112111222211121111111112222122222211112121212212222211111111111111111111111111", "positions_angstrom": [[5.39, 8.342, 5.823], [2.246, 3.444, 5.906], [2.34, 6.485, 7.891], [2.366, 8.964, 11.506], [9.164, 5.096, 10.75], [6.192, 9.244, 12.707], [1.194, 2.421, 5.189], [0.856, 8.887, 6.405], [7.903, 4.289, 10.022], [4.861, 2.137, 6.521], [2.404, 6.354, 6.262], [0.125, 1.775, 7.514], [9.665, 9.447, 10.314], [1.341, 10.381, 5.968], [5.27, 7.155, 8.138], [6.27, 3.005, 6.533], [5.158, 4.375, 8.381], [3.46, 3.762, 10.154], [1.679, 1.334, 11.206], [5.467, 6.724, 12.642], [3.773, 2.955, 5.614], [7.704, 4.504, 8.417], [8.839, 9.797, 12.773], [3.559, 4.883, 12.631], [3.962, 6.274, 5.893], [1.108, 8.76, 8.002], [2.394, 8.066, 10.151], [6.443, 4.4, 7.386], [5.823, 9.786, 6.436], [7.312, 9.922, 5.847], [7.325, 0.195, 10.164], [1.628, 7.661, 5.666], [4.702, 5.552, 13.596], [6.978, 1.622, 10.836], [0.986, 2.712, 8.494], [5.941, 8.342, 8.994], [6.418, 5.698, 6.394], [5.719, 9.681, 8.065], [2.64, 0.036, 11.203], [0.876, 8.872, 12.198], [4.353, 1.982, 8.072], [0.433, 1.247, 6.01], [5.031, 0.62, 5.963], [8.786, 10.09, 6.4], [10.129, 9.864, 11.815], [5.257, 8.343, 10.447], [3.586, 8.487, 12.445], [1.553, 7.498, 8.904], [9.752, 8.802, 6.137], [9.444, 0.815, 5.548], [1.853, 4.984, 5.571], [2.707, 4.049, 11.571], [0.183, 5.153, 10.167], [5.144, 8.202, 12.06], [0.231, 0.88, 11.801], [2.267, 2.558, 12.081], [7.327, 10.303, 13.165], [5.584, 2.258, 10.305], [0.121, 3.906, 9.141], [8.699, 10.322, 8.015], [7.556, 8.262, 9.213], [6.686, 4.881, 10.869], [7.012, 1.249, 12.436], [0.33, 6.602, 9.477], [1.556, 1.783, 9.663], [2.088, 3.343, 7.505], [1.356, 4.914, 11.243], [8.341, 9.676, 9.428], [4.629, 3.093, 9.263], [8.118, 2.706, 10.413], [7.319, 10.333, 14.782], [5.295, 6.881, 6.536], [8.652, 0.464, 20.833], [7.645, 0.571, 24.807], [7.317, 9.321, 22.994], [9.82, 5.886, 20.635], [7.108, 7.549, 19.472], [3.31, 4.128, 20.923], [10.086, 0.576, 24.756], [4.789, 9.327, 22.797], [3.185, 5.682, 18.997], [1.882, 4.206, 19.365], [0.955, 4.071, 23.282], [2.394, 4.069, 24.809], [4.836, 7.575, 24.756], [8.791, 5.821, 24.382], [8.314, 5.823, 19.125], [7.645, 4.071, 24.811], [2.068, 2.321, 22.995], [9.598, 2.321, 20.699], [4.506, 5.844, 20.633], [10.095, 3.501, 16.866], [7.643, 9.653, 16.588], [5.898, 0.842, 21.052], [2.395, 0.57, 24.808], [0.057, 1.842, 15.175], [0.592, 0.596, 21.132], [8.619, 7.605, 20.857], [7.317, 2.322, 22.995], [3.54, 5.82, 24.384], [3.541, 9.319, 24.382], [6.205, 4.072, 23.284], [10.26, 5.619, 15.575], [7.14, 4.174, 19.499], [7.115, 0.461, 19.478], [2.067, 9.321, 22.994], [6.006, 7.279, 21.148], [5.909, 4.132, 21.103], [1.363, 4.024, 14.182], [8.609, 4.114, 20.931], [3.211, 0.722, 21.056], [3.158, 9.689, 18.971], [4.072, 1.311, 16.685], [4.16, 6.245, 14.929], [4.392, 2.374, 20.758], [0.954, 0.571, 23.283], [8.791, 2.321, 24.384], [10.086, 4.076, 24.753], [10.04, 2.328, 22.798], [7.452, 5.753, 16.263], [7.646, 7.571, 24.808], [0.955, 7.571, 23.28], [8.79, 9.321, 24.383], [2.395, 7.569, 24.807], [10.039, 9.33, 22.797], [10.039, 5.83, 22.797], [1.794, 0.579, 19.512], [6.379, 0.362, 17.548], [0.303, 2.202, 19.008], [2.151, 7.581, 19.058], [2.067, 5.819, 22.994], [9.833, 9.228, 20.649], [6.205, 7.571, 23.283], [5.376, 2.803, 18.943], [6.204, 0.57, 23.282], [5.789, 5.885, 18.935], [7.318, 5.82, 22.996], [10.086, 7.576, 24.753], [0.627, 7.554, 21.162], [3.54, 2.32, 24.384], [4.79, 2.326, 22.8], [4.835, 4.075, 24.755], [4.836, 0.572, 24.755], [4.789, 5.829, 22.799], [5.891, 4.503, 13.876], [0.7, 5.939, 19.101], [7.42, 5.105, 12.737], [8.313, 6.724, 13.764], [9.12, 0.597, 17.159], [10.49, 1.668, 17.019], [9.057, 8.176, 16.188], [4.289, 9.445, 20.827], [1.449, 0.742, 17.315], [5.791, 9.222, 19.456], [4.943, 6.302, 16.81], [9.053, 3.949, 13.746], [3.477, 7.735, 17.46], [10.377, 3.762, 14.89], [2.976, 2.303, 19.188], [8.0, 2.347, 19.239], [8.742, 6.572, 15.476], [4.65, 9.532, 17.545], [3.345, 7.565, 20.663], [0.618, 4.026, 21.01], [8.257, 9.253, 18.892], [6.268, 8.158, 16.971], [2.407, 3.648, 17.294], [0.718, 9.236, 19.187], [4.034, 2.863, 17.465], [5.024, 4.094, 16.698]]}, "structure_after_r2SCAN": {"cell_angstrom": [10.5, 10.5, 30.0], "elements": "O Si O Si O O O Si Si Si Si O O O O O O O Si O O O O O O O O Si Si O O O Si Si Si Si O O O O O Si O Si Si O O Si O O O Si Si Si O O Si O O O O O O O O O O Si Si O O Si O O O Hf Hf O O O O Hf Hf O O Hf O O O Hf Hf O Hf O O O O O O Hf Hf Hf O Hf Hf O O O O O O O O O Hf Hf Hf O O O O Hf Hf O O O Hf O O Hf O Hf Hf O Hf O O O O Hf O O O O O O In O O Mo O In O O In O O Mo O O Mo In O O O O O O Mo O", "tags": "00011100100010000111001100100010110000110000111000011111110011111011111012211122112222122111112111222211121111111112222122222211112121212212222211111111111111111111111111", "positions_angstrom": [[5.39, 8.342, 5.823], [2.246, 3.444, 5.906], [2.34, 6.485, 7.891], [2.294, 9.001, 11.52], [9.141, 5.148, 10.712], [6.148, 9.287, 12.621], [1.194, 2.421, 5.189], [0.856, 8.887, 6.405], [7.884, 4.326, 10.028], [4.861, 2.137, 6.521], [2.404, 6.354, 6.262], [0.125, 1.775, 7.514], [9.621, 9.478, 10.354], [1.341, 10.381, 5.968], [5.27, 7.155, 8.138], [6.27, 3.005, 6.533], [5.158, 4.375, 8.381], [3.43, 3.762, 10.143], [1.621, 1.371, 11.221], [5.379, 6.777, 12.571], [3.773, 2.955, 5.614], [7.704, 4.504, 8.417], [8.779, 9.866, 12.822], [3.505, 4.904, 12.609], [3.962, 6.274, 5.893], [1.108, 8.76, 8.002], [2.336, 8.08, 10.184], [6.443, 4.4, 7.386], [5.823, 9.786, 6.436], [7.312, 9.922, 5.847], [7.309, 0.244, 10.148], [1.628, 7.661, 5.666], [4.574, 5.66, 13.575], [6.959, 1.666, 10.826], [0.986, 2.712, 8.494], [5.941, 8.342, 8.994], [6.418, 5.698, 6.394], [5.719, 9.681, 8.065], [2.576, 0.07, 11.227], [0.816, 8.921, 12.237], [4.353, 1.982, 8.072], [0.433, 1.247, 6.01], [5.031, 0.62, 5.963], [8.786, 10.09, 6.4], [10.067, 9.913, 11.851], [5.18, 8.381, 10.406], [3.531, 8.546, 12.45], [1.553, 7.498, 8.904], [9.752, 8.802, 6.137], [9.444, 0.815, 5.548], [1.853, 4.984, 5.571], [2.66, 4.072, 11.547], [0.155, 5.173, 10.137], [5.071, 8.268, 12.01], [0.171, 0.926, 11.813], [2.198, 2.603, 12.094], [7.243, 10.355, 13.143], [5.561, 2.29, 10.306], [0.121, 3.906, 9.141], [8.699, 10.322, 8.015], [7.543, 8.279, 9.26], [6.65, 4.931, 10.846], [6.963, 1.301, 12.422], [0.309, 6.614, 9.437], [1.543, 1.79, 9.671], [2.088, 3.343, 7.505], [1.328, 4.955, 11.218], [8.32, 9.707, 9.435], [4.608, 3.102, 9.254], [8.099, 2.749, 10.423], [7.072, 10.391, 14.74], [5.295, 6.881, 6.536], [7.877, 0.853, 20.713], [6.822, 0.945, 24.693], [6.494, 9.695, 22.879], [9.067, 6.271, 20.524], [6.348, 7.918, 19.337], [2.522, 4.484, 20.771], [9.263, 0.95, 24.642], [3.966, 9.701, 22.683], [2.454, 6.022, 18.817], [1.119, 4.556, 19.215], [0.132, 4.444, 23.168], [1.572, 4.443, 24.694], [4.013, 7.949, 24.641], [7.968, 6.195, 24.268], [7.572, 6.186, 19.042], [6.822, 4.444, 24.697], [1.245, 2.694, 22.88], [8.87, 2.689, 20.568], [3.724, 6.187, 20.51], [9.577, 3.87, 16.754], [7.154, 9.886, 16.626], [5.149, 1.236, 20.947], [1.572, 0.944, 24.694], [-0.277, 2.231, 15.076], [-0.175, 0.97, 21.005], [7.831, 7.994, 20.731], [6.494, 2.696, 22.881], [2.717, 6.194, 24.269], [2.718, 9.693, 24.268], [5.382, 4.446, 23.169], [10.044, 6.004, 15.547], [6.418, 4.528, 19.415], [6.364, 0.894, 19.361], [1.244, 9.695, 22.88], [5.183, 7.666, 21.005], [5.117, 4.492, 20.981], [1.233, 4.368, 14.231], [7.837, 4.47, 20.846], [2.47, 1.048, 20.929], [2.456, 10.013, 18.805], [3.418, 1.637, 16.542], [3.924, 6.48, 14.783], [3.632, 2.722, 20.645], [0.131, 0.945, 23.169], [7.968, 2.695, 24.27], [9.263, 4.45, 24.638], [9.217, 2.702, 22.684], [7.19, 5.953, 16.23], [6.823, 7.944, 24.694], [0.132, 7.945, 23.166], [7.968, 9.694, 24.269], [1.572, 7.943, 24.692], [9.216, 9.704, 22.682], [9.216, 6.204, 22.683], [1.075, 0.905, 19.395], [5.747, 0.626, 17.366], [-0.367, 2.564, 18.897], [1.462, 7.938, 18.839], [1.244, 6.193, 22.88], [9.072, 9.598, 20.53], [5.382, 7.945, 23.168], [4.69, 3.039, 18.845], [5.381, 0.944, 23.168], [5.053, 6.21, 18.839], [6.495, 6.194, 22.882], [9.263, 7.95, 24.639], [-0.193, 7.92, 21.082], [2.717, 2.694, 24.27], [3.967, 2.7, 22.686], [4.012, 4.449, 24.641], [4.013, 0.946, 24.64], [3.966, 6.203, 22.684], [5.793, 4.684, 13.942], [-0.023, 6.32, 18.994], [7.253, 5.354, 12.712], [8.036, 7.023, 13.792], [8.476, 1.016, 16.981], [9.897, 2.035, 16.88], [8.617, 8.434, 16.327], [3.541, 9.758, 20.698], [0.786, 1.028, 17.258], [5.081, 9.642, 19.361], [4.341, 6.61, 16.753], [8.984, 4.345, 13.601], [2.869, 8.076, 17.279], [10.194, 4.169, 14.854], [2.27, 2.643, 19.055], [7.315, 2.735, 19.089], [8.44, 6.858, 15.506], [4.02, 9.866, 17.414], [2.549, 7.904, 20.498], [-0.157, 4.4, 20.872], [7.581, 9.662, 18.798], [5.754, 8.367, 17.079], [1.729, 3.942, 17.148], [0.022, 9.561, 19.109], [3.361, 3.16, 17.357], [4.368, 4.404, 16.629]]}, "run_times": ["melt and quench of 2 cells with the learned potential PET-MAD, 64 runs (170 atoms): 1,964 to 9,350 s each on 4 vCPUs (AMD EPYC, Intel Xeon).", "r²SCAN relaxation, 128 runs (170 atoms): 116 to 1,309 s each on 16 vCPUs (AMD EPYC, Intel Xeon).", "HSE06 single point, 4 runs (170 atoms): 805 to 995 s each on 16 vCPUs (Intel Xeon)."]}